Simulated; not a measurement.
{"formula": "K2AgMnBr5", "space_group": "Cmc2_1", "property": "effective masses", "method": {"name": "r²SCAN+U+rVV10 without spin–orbit coupling or phonons, as the bare bands' conductivity masses, averaged over each edge's carriers at 300 K", "program": "The DFT code and BoltzTraP2 26.3.1"}, "notes": ["A carrier's mass is the harmonic mean over directions.", "The distance to the next band is the least at one k-point, among the states within 0.1 eV of the edge.", "The moments are held in their order, which a real crystal may have lost at 300 K. Another order, even of nearly the same energy, can halve or double a heavy mass.", "These masses can depend strongly on the U, and with the same U two codes differed by a quarter in one of our tests. Real carriers in such a crystal may hop as small polarons, which are left out.", "The remaining notes are on the crystal's structure and ground state.", "In our tests on five chlorides and bromides, the gap in r²SCAN with a U was up to 1.5 eV too narrow.", "r²SCAN+U+rVV10 can choose the wrong magnetic order, or give one to a crystal that really has none."], "caution": "Some of these results are doubtful; see the notes after them.", "structure": {"cell": {"a": 4.338, "b": 19.233, "c": 12.499}, "sites": [["K", "4a", 0, 0.1076, 0], ["K", "4a", 0, 0.1288, 0.3737], ["Ag", "4a", 0, 0.2277, 0.7018], ["Mn", "4a", 0, 0.4072, 0.1589], ["Br", "4a", 0, 0.0373, 0.7351], ["Br", "4a", 0, 0.3144, 0.3317], ["Br", "4a", 0, 0.2939, 0.0436], ["Br", "4a", 0, 0.3645, 0.6877], ["Br", "4a", 0, 0.4794, 0.983]], "relaxed_in": "r²SCAN+U+rVV10 (U = 1.7 eV on Mn)", "starting_structure": "a calculated one from the Alexandria database"}, "values": {"electron_mass_mₑ": 0.42, "electron_masses_by_direction_mₑ": {"along a": 0.35, "along b": 0.46, "along c": 0.47}, "electron_density_of_states_mass_mₑ": 0.41, "effective_density_of_conduction_states_at_300_K_per_cm3": 6.5e+18, "distance_to_the_next_conduction_band_of_its_spin_eV": 0.44, "hole_mass_mₑ": 6.9, "hole_masses_by_direction_mₑ": {"along a": 4.4, "along c": 7.0, "along b": 16}, "hole_density_of_states_mass_mₑ": 7.9, "effective_density_of_valence_states_at_300_K_per_cm3": 5.6e+20, "distance_to_the_next_valence_band_of_its_spin_eV": 0.0}, "ground_state": {"method": "r²SCAN+U+rVV10", "program": "dft", "energy_above_hull_meV_per_atom": 25, "magnetic_order": "antiferromagnetic"}, "notes_on_the_results": {"notes": ["HSE06 puts a band edge in another valley, so the masses may differ from these.", "The magnetic cell is twice as large as the crystal's primitive cell. That folds the bands, so the next band can be the same one, brought from another wavevector.", "The remaining notes are on the crystal's structure and ground state.", "The crystal's relaxation moved far from the starting structure."], "on_the_method": {"known_error": "We have no test on magnets or on bands as narrow as its holes', whose masses depend strongly on the functional and the U, and whose real carriers often hop as small polarons."}}, "run_times": {"this_property": ["r²SCAN+U+rVV10 single point with band energies, 10 runs (36 atoms, 40 k-points, spin-polarised): from 1.9 min (bands at 1 k-point) to 18 min (bands at 160 k-points) on 16 vCPUs (Intel Xeon), summing to 97 min.", "BoltzTraP2, band interpolation and Boltzmann transport (36 atoms, 24 bands, 441 irreducible k-points): 12 s on 4 vCPUs (Intel Xeon).", "Together these used 26 vCPU-hours."]}}